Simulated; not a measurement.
{"formula": "TaNb9", "space_group": "P4/mmm", "property": "optical response and colour of a metal", "method": {"name": "r²SCAN", "program": "dft", "known_error": "In our tests on 21 metals, its reflectance near 633 nm missed the measured one by 4 percentage points in the median, but by 19 to 28 in copper, TiN and AuAl₂, and in an earlier test by 38 in VN."}, "notes": ["The spectrum is that of independent particles, without local fields or spin–orbit coupling. The free electrons' damping isn't calculated, but taken as 0.1 eV. The transitions between bands are smeared by 0.1 eV, and their lifetimes, which would smooth peaks and dips, are left out.", "A reflectance is a flat surface's at normal incidence, and the colour is that of its mirror reflection in daylight. They and ε are means over polarisations. The film is free-standing and has that mean ε, and the sunlight is AM1.5G. The sphere is far smaller than the wavelength, and a value for a range is a mean over photon energy. The dip is the lowest clear local minimum from 390 to 750 nm, and its place is only rough.", "The lowest plasmon is taken as the first energy at which ε₁ rises through zero with an ε₂ under 2, or under 5 if that zero is sharp. The strongest peak of energy loss can lie far higher. Over 8 eV ε₁ often grazes zero, so the plasmon can be many eV wide, and another zero could have counted. Its energy hasn't been tested against measurement."], "structure": {"cell": {"a": 3.301, "c": 16.536}, "sites": [["Ta", "1a", 0, 0, 0], ["Nb", "1d", 0.5, 0.5, 0.5], ["Nb", "2g", 0, 0, 0.1999], ["Nb", "2g", 0, 0, 0.4], ["Nb", "2h", 0.5, 0.5, 0.1006], ["Nb", "2h", 0.5, 0.5, 0.3]], "relaxed_in": "r²SCAN", "starting_structure": "a guess, made by putting other elements into another crystal's structure, and relaxing or resizing it with learned potentials"}, "values": {"unscreened_plasma_energy_of_free_electrons_eV": 8.36, "least_unscreened_plasma_energy_over_polarisations_eV": 7.99, "polarisation_of_plasmon_and_onset": "none, as they are those of the mean ε", "lowest_plasmon_eV": 10.86, "interband_onset_eV": null, "reflectance_percent": {"450 nm": 57, "550 nm": 52, "633 nm": 53, "650 nm": 54}, "permittivity_at_633_nm": {"ε1": -1.8, "ε2": 16}, "dip_in_reflectance": {"wavelength_nm": 590, "reflectance_percent": 52}, "interband_ε2": {"0.5 eV": 13, "0.75 eV": 6.5, "1 eV": 7.5, "1.25 eV": 10, "1.5 eV": 13, "2 eV": 16, "3 eV": 19, "5 eV": 22}, "plasmonic_quality_−ε1/ε2_at_633_nm": 0.11, "colour_CIELAB": {"L*": 77, "a*": 2, "b*": -3, "C*": 4}, "sunlight_absorbed_by_an_opaque_piece_percent": 31, "daylight_through_a_10_nm_film_percent": 24, "width_of_hyperbolic_range_eV": 0.0, "absorption_of_a_small_sphere_in_water_um2_per_um3": {"400 to 700 nm": 13, "700 to 1350 nm": 4.6}, "mean_interband_ε2_from_800_to_2500_nm": 9.2}, "ground_state": {"method": "r²SCAN", "program": "dft", "energy_above_hull_meV_per_atom": 2, "magnetic_order": "none"}, "notes_on_the_results": {"notes": ["The free electrons' plasma energy is 8.36 eV (8.5 across c and 8.0 along c). The mean ε₁ first rises through zero at 2.10 eV, but with an ε₂ of 18 that is too damped to count as a plasmon. The lowest zero that is sharp, or has little loss, is the plasmon at 10.86 eV.", "Up to 8 eV, the mean ε₂ of the transitions between bands has local peaks of 22 at 2.7 eV and 28 at 4.8 eV. It is already over 1 at 0.3 eV, the lowest energy that is looked at, so no onset is given. A clear window, in which it stays under 1 just above the plasmon, is looked for only where the plasmon lies under 5 eV.", "Between 0.5 and 5 eV, a small sphere of it in water absorbs with its most prominent peak at 4.08 eV, where its cross-section for each volume is 27 μm² per μm³ and ε is 1.2 + 14i for the polarisation that absorbs most. The sphere's plasmon needs ε₁ near −3.5 and a small ε₂."]}, "run_times": {"this_property": ["r²SCAN single point with independent-particle optics (10 atoms, 324 k-points, 104 empty bands): 32 min on 4 vCPUs (AMD EPYC)."]}}